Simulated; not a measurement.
{"formula": "Ba2CuGaS4", "space_group": "P2_1/m", "property": "dielectric response", "method": {"name": "r²SCAN perturbation theory, at 0 K", "program": "dft", "known_error": "In our tests against measurements, in r²SCAN, electronic permittivities over 5, in transition metals' compounds, were typically 16% too high (12 crystals)."}, "notes": ["Our six compounds of Cu had electronic permittivities 15 to 38% too high.", "The indices and the reflectance, at normal incidence, hold well below the gap and above the vibrations, and the polarisability is by Clausius and Mossotti's relation. A single permittivity is a mean over directions, and the single index and the reflectance follow from the mean electronic permittivity. The principal indices are listed lowest first, and the birefringence is their spread.", "Tensors have x along a and y in the plane of a and b, and a Born tensor is that of the atom at its site's listed position, with a row for each direction of the field. An element's sites are numbered in the structure's order.", "The listed frequencies are harmonic, at Γ and transverse, with each degenerate set given once. Stability away from Γ wasn't calculated.", "The remaining notes are on the crystal's structure and ground state.", "r²SCAN puts Cu's and Ag's filled d levels too high, so such a compound's gap is typically 0.6 to 1.1 eV too narrow, and can close."], "caution": "Some of these results are doubtful; see the notes after them.", "values": {"static_permittivity": null, "electronic_permittivity": 5.93, "ionic_permittivity": null, "refractive_index": 2.44, "principal_refractive_indices": [2.408, 2.409, 2.488], "birefringence": 0.08, "reflectance_below_the_gap": 0.175, "electronic_polarisability_Å3_per_formula_unit": 28.9, "static_permittivity_tensor": null, "electronic_permittivity_tensor": [[5.83, 0, -0.1], [0, 5.81, 0], [-0.1, 0, 6.16]], "born_charges_e": [{"site": "Ba1", "mean": 2.8, "tensor": [[3.08, 0, 0.18], [0, 2.58, 0], [0.1, 0, 2.75]]}, {"site": "Ba2", "mean": 2.69, "tensor": [[2.91, 0, 0.03], [0, 2.58, 0], [0.11, 0, 2.57]]}, {"site": "Cu", "mean": 0.84, "tensor": [[0.66, 0, -0.1], [0, 0.93, 0], [-0.1, 0, 0.93]]}, {"site": "Ga", "mean": 2.72, "tensor": [[2.38, 0, -0.16], [0, 2.86, 0], [-0.16, 0, 2.92]]}, {"site": "S1", "mean": -2.31, "tensor": [[-2.16, 0, -0.31], [0, -1.71, 0], [-0.38, 0, -3.05]]}, {"site": "S2", "mean": -2.33, "tensor": [[-2.73, 0, 0.53], [0, -1.75, 0], [0.6, 0, -2.53]]}, {"site": "S3", "mean": -2.21, "tensor": [[-2.07, 0.13, -0.09], [-0.34, -2.75, -0.11], [-0.09, 0.04, -1.8]]}], "infrared_active_frequencies_cm-1": [21, 56, 76, 81, 85, 104, 107, 119, 136, 145, 146, 150, 179, 180, 227, 244, 255, 295, 317, 324, 377], "permittivity_that_each_adds": null, "other_optical_frequencies_cm-1": [40, 70, 71, 74, 75, 85, 87, 89, 103, 103, 110, 136, 148, 152, 179, 186, 203, 213, 246, 255, 299, 315, 324, 369], "highest_polar_longitudinal_frequency_cm-1": 383}, "structure": {"cell": {"a": 7.243, "b": 6.963, "c": 8.046, "beta": 106.23}, "sites": [["Ba", "2e", 0.2429, 0.25, 0.4377], ["Ba", "2e", 0.2555, 0.25, 0.9369], ["Cu", "2e", 0.737, 0.25, 0.3087], ["Ga", "2e", 0.7129, 0.25, 0.8024], ["S", "2e", 0.891, 0.25, 0.0917], ["S", "2e", 0.8915, 0.25, 0.6032], ["S", "4f", 0.4933, 0.003, 0.2513]], "relaxed_in": "r²SCAN", "starting_structure": "a guess, made by putting other elements into another crystal's structure, and relaxing or resizing it with learned potentials"}, "ground_state": {"method": "r²SCAN", "program": "dft", "energy_above_hull_meV_per_atom": 7, "magnetic_order": "none"}, "notes_on_the_results": {"notes": ["The static permittivity is too unsure to count as a result. It rests on a polar vibration so soft, at 21 cm⁻¹, that a small error in the forces would change it by more than a fifth. As calculated, the static permittivity would be 82.2 along b, and from 11.4 to 11.9 in the plane of a and c, with a mean of 35.1. The polar vibrations' mean frequency, weighted by what each adds and taken over inverse squares, is only roughly 24 cm⁻¹.", "The lowest optical vibration's kinetic energy is 54% S and 31% Ba, and the highest one's 87% S and 13% Ga.", "The structure's symmetry forbids piezoelectricity."]}, "run_times": {"this_property": ["r²SCAN DFPT Γ-point phonons, permittivity and Born charges with their ground state (16 atoms, 40 k-points, further k-points of its own for the field's response): 94 s on 16 vCPUs (AMD EPYC).", "r²SCAN DFPT Γ-point phonons with their ground state (16 atoms, 144 k-points): 87 s on 16 vCPUs (AMD EPYC).", "Together these used 48 vCPU-minutes."]}}